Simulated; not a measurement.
{"subject": "A step of wet etching: the Ge–Si bond of Ge(SiH₃)₂(OH)–SiH₃, attacked in water by H₂O₂ with HF, as an oxidant, with 3 further water molecules", "context": "The cluster is a free molecule that stands for one site of SiGe, with no lattice to hold it. The etchant is met in mixtures of HF and H₂O₂. Clusters and etchants are crossed systematically, so this needn't be a workable etch, and one step's rate isn't a film's etch rate.", "cluster_smiles": "[OH][Ge:1]([SiH3])([SiH3])[SiH3:2]", "etchant_smiles": "[OH:3][OH:4].F", "numbered_atoms": "1 is the centre, 2 leaves it, and 3 or an atom like it attacks, and parts from 4. Protons on N, O, S and halogens are free to move, so the names are of the starting forms.", "total_charge": 0, "method": {"search": "A learned potential (OrbMol-v2), with a correction for the solvent that we fitted to DFT, searched at random for the complexes, intermediates and saddles, with protons passing directly or by way of the other molecules. It kept only paths on which the named etchant breaks the named bond, though a water may bind the centre too, and which leave the cluster's other bonds whole. So an attack by another of the molecules, on another bond or on a capping group may be faster. Most of that search ran on a quicker network that we taught to copy the potential, which then refined the lowest. A further search sought only a 1,2-shift, in which the oxidant's O binds one end of the bond, and the other end moves on to it as the oxidant splits. All structures are closed shells, so no path by way of radicals, or of the solid's own electrons and holes, was searched.", "structures_and_vibrations": "B3LYP-D4 in PySCF, in a C-PCM continuum of water with SMD's radii (but at least 2 Å for metals), then converged the lowest candidates, followed each saddle downhill to both its ends by relaxations in short steps, and gave the vibrations, by differences of its forces. Its basis is def2-SVP on H to F, and def2-TZVP on heavier atoms without the main groups' f functions, with diffuse functions on N, chalcogens and halogens. Every structure, vibration and energy here is from DFT or beyond. ", "energies": "Final energies are single points by PySCF, in the def2-TZVPD basis with density fitting, in SMD's continuum of water at 25 °C, with SMD18's radii for Br and I and at least 2 Å for each metal. Elements past Kr have def2's scalar-relativistic core potentials, and there is no other relativity, no spin–orbit coupling and no counterpoise correction. The second continuum is C-PCM, with 1.2 times the van der Waals radii (1.32 Å for H, and at least 2.4 Å for metals) and no surface tensions. The values in a vacuum are on the same structures. There most ions with two or more negative charges don't bind their last electrons, which only the basis holds in. CCSD(T) is a composite estimate of its basis limit in a vacuum, with ωB97M-V's solvation energy added: Hartree–Fock in quadruple zeta, MP2's correlation extrapolated from triple and quadruple zeta (both by PySCF), and Psi4's DLPNO-CCSD(T) less its local MP2 in triple zeta, with its normal cut-offs, but for a tight one on pairs and looser ones on triples. The bases are jun-cc-pV(n+d)Z for H, B to F and Al to Cl, cc-pwCVnZ for the d block, and aug-cc-pwCVnZ less its highest diffuse shell for the heavier p block, with core potentials from Cu on. The d block's outer cores and the heavier p block's d shells are correlated, and other cores are frozen. On 14 small reactions of ours, the local approximation was 0.014 eV (0.6% of their mean size) from canonical CCSD(T) on average, and at most 0.04 eV (3%), and bound every complex a little too weakly.", "charges_and_bond_orders": "Charges, Wiberg's bond orders (both in intrinsic atomic orbitals) and frontier levels are ωB97M-V's in SMD. Atoms are numbered by their lines in that point's own structure, and angles are in degrees.", "free_energies": "A free energy adds to each method's energy the zero-point and thermal terms of a rigid rotor and harmonic oscillator, with Grimme's free-rotor entropy for soft modes, at 1 mol/L. Each state is the lowest arrangement that was found for it, with no symmetry number or entropy of conformers, so values are for one bond. Changes of conformer and of hydrogen bonds, the moves of protons away from an intermediate's centre or within the reactants' and products' complexes, and a metal's uptake of water are all taken to be fast.", "barriers_and_rates": "The barrier is the largest rise in free energy along the path, from the separate reactants, their complex, or any intermediate that is reached before that rise's top. B3LYP-D4, with estimated thermal terms, judges which minima off the path are so reached. But where such a minimum seemed deep enough to raise the barrier, and its way in lay within about 30 kJ/mol of that top, ωB97M-V at 25 °C settles it for all methods. Every method's barrier is along the path that is lowest by ωB97M-V, which needn't be its own lowest. Rates are Eyring's, with no tunnelling or recrossing. The continuum is that of pure water at 25 °C at every temperature, which is a rough stand-in for a hot or concentrated bath, and its own entropy is counted in the energy. Bringing molecules together costs a gas's entropy here, so a barrier from the separate reactants probably grows too fast with temperature, by roughly 15 kJ/mol in 100 K, and these rates give no reliable activation energy."}, "known_errors": "These calculations missed their check against measurements, in every method. On 31 measured rates of molecules in water, ωB97M-V's barriers are 13 kJ/mol (17%) off on average, which is over a hundredfold in rate. It orders 49 of 53 clearly different pairs of molecules' rates rightly, but its differences are about as far off as the measured ones are large. Against 19 etch rates of Si, Ge and their compounds, each taken as one site's barrier, it's 27 kJ/mol (30%) off, and orders only 16 of 21 clear pairs rightly, so it doesn't predict selectivities. Its 22 activation energies are 30 kJ/mol (51%) too low on average. No molecule tested an oxidation, fluoride's attack on Si, or any bond of Si or Ge but Si–O, and nothing tested HfO₂, ZrO₂, a low-k film or any III–V compound but AlN. For bonds of Ge, ωB97M-V rightly makes SiGe slower than Si in TMAH, but with a barrier 40 kJ/mol (46%) too high. That of Ge in H₂O₂ is 57 (83%) too high, which wrongly makes it slower than Si there, though it really etches far faster. In our oxidations by peroxides, ωB97M-V is on average 14 kJ/mol (about 12% of the barrier) above CCSD(T) at 100 highest saddles whose O–O is over 1.7 Å, by up to 49, but on average level with it at 292 shorter ones. So a barrier with a long O–O is probably too high, and its choice between two mechanisms with unlike O–O lengths is unreliable. The products' complex is the lowest oxidised form that was found, which may lie further steps beyond the last saddle. In our own tests, three new searches in place of the one, with an earlier and less thorough way of following them up, moved 102 barriers by 4 kJ/mol (6%) on average, 13 of them by over 10, and by at most 26. Converging and vibrating the structures again in a triple-zeta basis on every atom moved 21 smaller cases' barriers by 1.2 kJ/mol (1.4%) on average, and by at most 4. The forces leave out the grid's response. Adding it, on a finer grid, moved 34 structures' free energies by 0.3 kJ/mol on average (0.4% of a typical barrier), and by at most 3.", "separate_reactants": {"about": "The zero of every level is the cluster alone at 1 mol/L, and the etchant together with its waters at 1 mol/L, each in the continuum. That leaves out the coming together of HF and H₂O₂ from a dilute bath, whose free energy is +10 kJ/mol by ωB97M-V at 1 mol/L, from three waters round each.", "cluster": {"centre": "Ge2", "centre's_charge": 0.33, "centre's_neighbours": [{"atoms": "Ge2–Si5", "group": "SiH₃, which leaves", "length_ang": 2.404, "bond_order": 0.96, "charge": 0.42}, {"atoms": "Ge2–O1", "group": "OH", "length_ang": 1.852, "bond_order": 0.73, "charge": -0.89, "hydrogen_bonds_accepted": 0, "angle_from_the_leaving_atom": 107}, {"atoms": "Ge2–Si3", "group": "SiH₃", "length_ang": 2.396, "bond_order": 0.97, "charge": 0.44, "angle_from_the_leaving_atom": 113}, {"atoms": "Ge2–Si4", "group": "SiH₃", "length_ang": 2.404, "bond_order": 0.96, "charge": 0.42, "angle_from_the_leaving_atom": 113}], "highest_filled_eV": -9.252, "lowest_empty_eV": 0.746}, "etchant_with_its_waters": {"molecules": "H₂O₂ + HF + 3 H₂O", "highest_filled_eV": -10.851}}, "mechanism": "oxidation in several steps", "lowest_path_found": [{"point": "the reactants' complex", "molecules": "GeSi₃H₁₀O + H₂O₂ + HF + 3 H₂O", "free_energy_at_25_C_kJ_per_mol": {"ωB97M-V": 16.9, "PBE0-D3(BJ)": 11.7, "r²SCAN-D4": 12.3, "LC-ωPBE-D3(BJ)": 13.9, "ωB97M-V in C-PCM": 19.6}, "energy_without_thermal_terms_by_ωB97M-V_kJ_per_mol": -37.7, "centre": "Ge2", "centre's_charge": 0.29, "centre's_neighbours": [{"atoms": "Ge2–Si5", "group": "SiH₃, which leaves", "length_ang": 2.398, "bond_order": 0.97, "charge": 0.45}, {"atoms": "Ge2–O1", "group": "OH", "length_ang": 1.867, "bond_order": 0.69, "charge": -0.79, "hydrogen_bonds_accepted": 2, "angle_from_the_leaving_atom": 102}, {"atoms": "Ge2–Si3", "group": "SiH₃", "length_ang": 2.403, "bond_order": 0.97, "charge": 0.43, "angle_from_the_leaving_atom": 114}, {"atoms": "Ge2–Si4", "group": "SiH₃", "length_ang": 2.401, "bond_order": 0.96, "charge": 0.44, "angle_from_the_leaving_atom": 114}]}, {"point": "saddle 1", "what": "Between the two ends of its descents, Si5–F8 forms.", "unstable_mode_per_cm": "89i", "that_mode_mostly_changes": ["Si5–F8"], "free_energy_at_25_C_kJ_per_mol": {"ωB97M-V": 61.3, "PBE0-D3(BJ)": 67.1, "r²SCAN-D4": 66.3, "LC-ωPBE-D3(BJ)": 63.1, "ωB97M-V in C-PCM": 71.9}, "energy_without_thermal_terms_by_ωB97M-V_kJ_per_mol": 7.9, "centre": "Ge2", "centre's_charge": 0.28, "centre's_neighbours": [{"atoms": "Ge2–Si5", "group": "SiH₃(F), which leaves", "length_ang": 2.392, "bond_order": 0.95, "charge": 0.53}, {"atoms": "Ge2–O1", "group": "OH₂", "length_ang": 1.964, "bond_order": 0.56, "charge": -0.68, "hydrogen_bonds_accepted": 0, "angle_from_the_leaving_atom": 102}, {"atoms": "Ge2–Si3", "group": "SiH₃", "length_ang": 2.409, "bond_order": 0.97, "charge": 0.44, "angle_from_the_leaving_atom": 116}, {"atoms": "Ge2–Si4", "group": "SiH₃", "length_ang": 2.393, "bond_order": 0.97, "charge": 0.47, "angle_from_the_leaving_atom": 120}], "other_changing_bonds": [{"atoms": "Si5–F8", "length_ang": 2.329, "bond_order": 0.12}]}, {"point": "intermediate 1", "what": "an intermediate with the bond whole", "molecules": "GeSi₃H₁₁OF + H₂O₂ + 3 H₂O", "free_energy_at_25_C_kJ_per_mol": {"ωB97M-V": 42.1, "PBE0-D3(BJ)": 44.6, "r²SCAN-D4": 40.5, "LC-ωPBE-D3(BJ)": 48.3, "ωB97M-V in C-PCM": 48.1}, "energy_without_thermal_terms_by_ωB97M-V_kJ_per_mol": -24.5, "centre": "Ge2", "centre's_charge": 0.22, "centre's_neighbours": [{"atoms": "Ge2–Si5", "group": "SiH₃(F), which leaves", "length_ang": 2.4, "bond_order": 0.91, "charge": 0.61}, {"atoms": "Ge2–O1", "group": "OH₂", "length_ang": 1.961, "bond_order": 0.55, "charge": -0.68, "hydrogen_bonds_accepted": 0, "angle_from_the_leaving_atom": 114}, {"atoms": "Ge2–Si3", "group": "SiH₃", "length_ang": 2.403, "bond_order": 0.98, "charge": 0.45, "angle_from_the_leaving_atom": 118}, {"atoms": "Ge2–Si4", "group": "SiH₃", "length_ang": 2.404, "bond_order": 0.97, "charge": 0.44, "angle_from_the_leaving_atom": 114}]}, {"point": "saddle 2", "what": "Between the two ends of its descents, Ge2–Si5 breaks.", "unstable_mode_per_cm": "199i", "that_mode_mostly_changes": ["Ge2–Si5"], "free_energy_at_25_C_kJ_per_mol": {"ωB97M-V": 61.3, "PBE0-D3(BJ)": 65.0, "r²SCAN-D4": 61.1, "LC-ωPBE-D3(BJ)": 79.4, "ωB97M-V in C-PCM": 66.9}, "energy_without_thermal_terms_by_ωB97M-V_kJ_per_mol": -1.3, "centre": "Ge2", "centre's_charge": 0.11, "centre's_neighbours": [{"atoms": "Ge2–Si5", "group": "SiH₃(F), which leaves", "length_ang": 2.631, "bond_order": 0.61, "charge": 0.81}, {"atoms": "Ge2–O1", "group": "OH₂", "length_ang": 2.033, "bond_order": 0.51, "charge": -0.68, "hydrogen_bonds_accepted": 0, "angle_from_the_leaving_atom": 113}, {"atoms": "Ge2–Si3", "group": "SiH₃", "length_ang": 2.425, "bond_order": 0.99, "charge": 0.41, "angle_from_the_leaving_atom": 130}, {"atoms": "Ge2–Si4", "group": "SiH₃", "length_ang": 2.43, "bond_order": 0.98, "charge": 0.4, "angle_from_the_leaving_atom": 113}]}, {"point": "intermediate 2", "what": "an intermediate with the bond broken and nothing in its place", "molecules": "GeSi₂H₈O + SiH₃F + H₂O₂ + 3 H₂O", "free_energy_at_25_C_kJ_per_mol": {"ωB97M-V": 19.6, "PBE0-D3(BJ)": 35.7, "r²SCAN-D4": 33.1, "LC-ωPBE-D3(BJ)": 49.3, "ωB97M-V in C-PCM": 22.1}, "energy_without_thermal_terms_by_ωB97M-V_kJ_per_mol": -36.1, "centre": "Ge2", "centre's_charge": -0.08, "centre's_neighbours": [{"atoms": "Ge2–Si5", "group": "SiH₃(F), which leaves", "length_ang": 3.956, "bond_order": 0, "charge": 1.08}, {"atoms": "Ge2–O1", "group": "OH₂", "length_ang": 2.109, "bond_order": 0.47, "charge": -0.68, "hydrogen_bonds_accepted": 0, "angle_from_the_leaving_atom": 110}, {"atoms": "Ge2–Si3", "group": "SiH₃", "length_ang": 2.45, "bond_order": 1.01, "charge": 0.37, "angle_from_the_leaving_atom": 158}, {"atoms": "Ge2–Si4", "group": "SiH₃", "length_ang": 2.449, "bond_order": 1.01, "charge": 0.36, "angle_from_the_leaving_atom": 80}]}, {"point": "saddle 3", "what": "Between the two ends of its descents, Ge2–O7 forms, O6–O7 breaks, H12 moves from O1 to O10, H28 moves from O10 to O11 and H29 moves from O11 to O6.", "unstable_mode_per_cm": "473i", "that_mode_mostly_changes": ["O6–O7", "Ge2–O7"], "free_energy_at_25_C_kJ_per_mol": {"ωB97M-V": 71.4, "PBE0-D3(BJ)": 78.2, "r²SCAN-D4": 48.2, "LC-ωPBE-D3(BJ)": 118.1, "ωB97M-V in C-PCM": 71.5}, "energy_without_thermal_terms_by_ωB97M-V_kJ_per_mol": 18.8, "centre": "Ge2", "centre's_charge": -0.0, "centre's_neighbours": [{"atoms": "Ge2–Si5", "group": "SiH₃(F), which leaves", "length_ang": 4.234, "bond_order": 0, "charge": 1.09}, {"atoms": "Ge2–O1", "group": "OH₂", "length_ang": 2.074, "bond_order": 0.48, "charge": -0.69, "hydrogen_bonds_accepted": 0, "angle_from_the_leaving_atom": 106}, {"atoms": "Ge2–Si3", "group": "SiH₃", "length_ang": 2.452, "bond_order": 0.99, "charge": 0.36, "angle_from_the_leaving_atom": 161}, {"atoms": "Ge2–Si4", "group": "SiH₃", "length_ang": 2.448, "bond_order": 1.0, "charge": 0.35, "angle_from_the_leaving_atom": 75}, {"atoms": "Ge2–O7", "group": "OH(O)", "length_ang": 2.601, "bond_order": 0.18, "charge": -0.42, "hydrogen_bonds_accepted": 0, "angle_from_the_leaving_atom": 54}], "other_changing_bonds": [{"atoms": "O6–O7", "length_ang": 1.62, "bond_order": 0.85}]}, {"point": "the products' complex", "molecules": "GeSi₃H₁₀O₂ + HF + 4 H₂O", "free_energy_at_25_C_kJ_per_mol": {"ωB97M-V": -430.6, "PBE0-D3(BJ)": -413.2, "r²SCAN-D4": -426.1, "LC-ωPBE-D3(BJ)": -424.9, "ωB97M-V in C-PCM": -432.5}, "energy_without_thermal_terms_by_ωB97M-V_kJ_per_mol": -491.8, "centre": "Ge2", "centre's_charge": 0.82, "centre's_neighbours": [{"atoms": "Ge2–Si5", "group": "SiH₃(O), which leaves", "length_ang": 3.221, "bond_order": 0, "charge": 1.01}, {"atoms": "Ge2–O1", "group": "OH", "length_ang": 1.82, "bond_order": 0.77, "charge": -0.84, "hydrogen_bonds_accepted": 1}, {"atoms": "Ge2–Si3", "group": "SiH₃", "length_ang": 2.404, "bond_order": 0.94, "charge": 0.44}, {"atoms": "Ge2–Si4", "group": "SiH₃", "length_ang": 2.406, "bond_order": 0.94, "charge": 0.43}, {"atoms": "Ge2–O6", "group": "O(Si)", "length_ang": 1.841, "bond_order": 0.67, "charge": -0.96, "hydrogen_bonds_accepted": 1}]}], "barrier": {"at_25_C_kJ_per_mol": {"ωB97M-V": 71.4, "PBE0-D3(BJ)": 78.2, "r²SCAN-D4": 66.3, "LC-ωPBE-D3(BJ)": 118.1, "ωB97M-V in C-PCM": 71.9}, "range_over_the_methods_kJ_per_mol": 51.8, "that_range_as_percent_of_ωB97M-V's_barrier": 73, "by_ωB97M-V_it_runs": "from the separate reactants to saddle 3", "its_parts_by_ωB97M-V_kJ_per_mol": {"energy_in_a_vacuum": -8.9, "the_continuum": 27.6, "zero_point_energy": 3.7, "thermal_enthalpy": 4.3, "minus_T_times_entropy": 44.7}, "the_same_rise_by_the_structures'_B3LYP-D4_kJ_per_mol": 61.9}, "rates": [{"celsius": 25, "barrier_by_ωB97M-V_kJ_per_mol": 71.4, "log10_of_the_rate_per_second_with_1_mol_per_L_of_etchant_with_its_parts_together": {"ωB97M-V": 0.3, "PBE0-D3(BJ)": -0.9, "r²SCAN-D4": 1.2, "LC-ωPBE-D3(BJ)": -7.9, "ωB97M-V in C-PCM": 0.2}}, {"celsius": 80, "barrier_by_ωB97M-V_kJ_per_mol": 80.4, "log10_of_the_rate_per_second_with_1_mol_per_L_of_etchant_with_its_parts_together": {"ωB97M-V": 1.0, "PBE0-D3(BJ)": 0.0, "r²SCAN-D4": 1.7, "LC-ωPBE-D3(BJ)": -5.9, "ωB97M-V in C-PCM": 0.9}}], "other_minima": [{"point": "intermediate 3", "what": "an adduct", "molecules": "GeSi₃H₁₁OF + H₂O₂ + 3 H₂O", "free_energy_at_25_C_kJ_per_mol": {"ωB97M-V": 1.9, "PBE0-D3(BJ)": 16.9, "r²SCAN-D4": 15.9, "LC-ωPBE-D3(BJ)": 5.9, "ωB97M-V in C-PCM": 9.6}, "energy_without_thermal_terms_by_ωB97M-V_kJ_per_mol": -42.7, "centre": "Ge2", "centre's_charge": 0.32, "centre's_neighbours": [{"atoms": "Ge2–Si5", "group": "SiH₃, which leaves", "length_ang": 2.396, "bond_order": 0.97, "charge": 0.45}, {"atoms": "Ge2–O1", "group": "OH₂", "length_ang": 2.516, "bond_order": 0.17, "charge": -0.76, "hydrogen_bonds_accepted": 0, "angle_from_the_leaving_atom": 82}, {"atoms": "Ge2–Si3", "group": "SiH₃", "length_ang": 2.399, "bond_order": 0.97, "charge": 0.46, "angle_from_the_leaving_atom": 118}, {"atoms": "Ge2–Si4", "group": "SiH₃", "length_ang": 2.395, "bond_order": 0.97, "charge": 0.46, "angle_from_the_leaving_atom": 118}, {"atoms": "Ge2–F8", "group": "F", "length_ang": 1.943, "bond_order": 0.43, "charge": -0.58, "hydrogen_bonds_accepted": 2, "angle_from_the_leaving_atom": 98}]}], "ways_into_side_wells": [{"from": "the reactants' complex", "to": "intermediate 3", "point": "saddle 4", "what": "Between the two ends of its descents, Ge2–F8 forms.", "unstable_mode_per_cm": "42i", "that_mode_mostly_changes": ["Ge2–F8"], "free_energy_at_25_C_kJ_per_mol": {"ωB97M-V": 60.0, "PBE0-D3(BJ)": 71.4, "r²SCAN-D4": 69.3, "LC-ωPBE-D3(BJ)": 62.1, "ωB97M-V in C-PCM": 77.6}, "energy_without_thermal_terms_by_ωB97M-V_kJ_per_mol": 5.3, "centre": "Ge2", "centre's_charge": 0.27, "centre's_neighbours": [{"atoms": "Ge2–Si5", "group": "SiH₃, which leaves", "length_ang": 2.388, "bond_order": 0.97, "charge": 0.49}, {"atoms": "Ge2–O1", "group": "OH₂", "length_ang": 2.024, "bond_order": 0.49, "charge": -0.67, "hydrogen_bonds_accepted": 0, "angle_from_the_leaving_atom": 100}, {"atoms": "Ge2–Si3", "group": "SiH₃", "length_ang": 2.388, "bond_order": 0.97, "charge": 0.49, "angle_from_the_leaving_atom": 125}, {"atoms": "Ge2–Si4", "group": "SiH₃", "length_ang": 2.415, "bond_order": 0.97, "charge": 0.45, "angle_from_the_leaving_atom": 114}, {"atoms": "Ge2–F8", "group": "F", "length_ang": 2.787, "bond_order": 0.06, "charge": -0.68, "hydrogen_bonds_accepted": 2, "angle_from_the_leaving_atom": 68}]}], "net_reaction": {"about": "That bond's reaction with the neutral reagent, between separate molecules in the continuum with no explicit water, each at 1 mol/L but for water, which is pure. The path's own products may differ from these, as by taking up water. Against eight measured equilibria, ωB97M-V's net reactions are 28 kJ/mol (109%) too favourable for the four in which HF replaces a borate's OH, and 6 (47%) off on average for the rest.", "smiles": "OO + [OH][Ge]([SiH3])([SiH3])[SiH3] >> O + [OH][Ge]([SiH3])([SiH3])[O][SiH3]", "free_energy_at_25_C_kJ_per_mol": {"ωB97M-V": -440.7, "PBE0-D3(BJ)": -417.7, "r²SCAN-D4": -430.6, "LC-ωPBE-D3(BJ)": -433.0, "CCSD(T)": -446.9, "ωB97M-V in C-PCM": -440.9}, "energy_without_thermal_terms_by_ωB97M-V_kJ_per_mol": -456.0}, "other_saddles_or_held_points": {"about": "These are the structures' own B3LYP-D4 energies, with no thermal terms, above the reactants' complex. None is on the paths above.", "list": [{"between": ["the reactants' complex", "an intermediate with the bond whole"], "is_a_saddle": true, "energy_kJ_per_mol": 49.6, "changing_bonds_ang": ["O–H 1.09", "Si–O 2.12", "O–H 1.31", "F–H 1.29", "O–H 1.13"]}, {"between": ["the products' complex", "an intermediate with the bond broken and nothing in its place"], "is_a_saddle": true, "energy_kJ_per_mol": 51.8, "changing_bonds_ang": ["Ge–O 2.71", "O–O 1.57", "F–H 1.05", "O–H 1.33"]}, {"between": ["intermediate 1", "an adduct"], "is_a_saddle": true, "energy_kJ_per_mol": 52.2, "changing_bonds_ang": ["Ge–O 2.64", "Si–F 2.27"]}, {"between": ["the products' complex", "an intermediate with the bond broken and nothing in its place"], "is_a_saddle": true, "energy_kJ_per_mol": 59.3, "changing_bonds_ang": ["Ge–O 2.74", "O–O 1.58", "O–H 1.78", "F–H 1.06", "O–H 1.32"]}, {"between": ["an intermediate with the bond whole", "an intermediate with the bond broken and nothing in its place"], "is_a_saddle": false, "energy_kJ_per_mol": 63.1, "changing_bonds_ang": ["Ge–Si 2.60"]}, {"between": ["an intermediate with the bond whole", "a side reaction's product"], "is_a_saddle": true, "energy_kJ_per_mol": 70.7, "changing_bonds_ang": ["O–Ge 2.09", "Ge–F 2.44", "Si–O 2.08", "O–H 1.49", "F–H 1.16", "O–H 1.19", "O–H 1.04"]}, {"between": ["the reactants' complex", "an intermediate with the bond broken and nothing in its place"], "is_a_saddle": true, "energy_kJ_per_mol": 72.3, "changing_bonds_ang": ["Ge–Si 2.59", "F–H 1.19", "O–H 1.16"]}, {"between": ["the products' complex", "an intermediate with the bond whole"], "is_a_saddle": true, "energy_kJ_per_mol": 72.4, "changing_bonds_ang": ["Ge–Si 2.56", "Ge–O 2.75", "Si–O 1.78", "O–O 1.54", "O–H 1.44", "F–H 1.00"]}, {"between": ["an intermediate with the bond broken and nothing in its place", "a side reaction's product"], "is_a_saddle": true, "energy_kJ_per_mol": 81.4, "changing_bonds_ang": ["O–Ge 2.06", "Ge–Si 2.53", "Ge–H 2.58", "Si–H 1.54"]}, {"between": ["the products' complex", "an intermediate with the bond whole"], "is_a_saddle": true, "energy_kJ_per_mol": 84.6, "changing_bonds_ang": ["Ge–Si 2.47", "Ge–O 2.67", "Si–O 1.81", "O–O 1.55", "O–H 1.42", "F–H 1.01"]}, {"between": ["the products' complex", "an adduct"], "is_a_saddle": true, "energy_kJ_per_mol": 113.1, "changing_bonds_ang": ["Ge–Si 2.48", "Ge–O 2.10", "Si–O 2.32", "O–O 1.64"]}, {"between": ["the products' complex", "an adduct"], "is_a_saddle": true, "energy_kJ_per_mol": 117.0, "changing_bonds_ang": ["O–H 1.08", "Ge–Si 2.49", "Ge–O 1.97", "Si–O 2.35", "O–O 1.66", "F–H 1.31"]}, {"between": ["the reactants' complex", "the products' complex"], "is_a_saddle": true, "energy_kJ_per_mol": 125.5, "changing_bonds_ang": ["Ge–Si 2.49", "Ge–O 2.02", "Si–O 2.54", "O–O 1.68", "O–H 1.05", "O–H 1.87", "O–H 1.47"]}]}, "starts_in_the_search": 14778, "series": ["Ge–SiH₃, with OH or SiH₃ on the centre, in which what changes is the number of SiH₃ groups on the centre", "Ge(OH)–SiH₃, with SiH₃ or GeH₃ on the centre, in which what changes is the number of GeH₃ groups on the centre", "M(OH) with three M′H₃ groups, one of which leaves, in which what changes is the elements M and M′", "Ge(SiH₃)₂(OH)–SiH₃ with each etchant"], "structures_ang": {"the separate cluster": ["O 1.787 0.954 -0.810", "Ge 0.280 0.121 -0.129", "Si 0.754 -2.191 -0.544", "Si 0.159 0.656 2.212", "Si -1.613 0.937 -1.366", "H 1.730 1.917 -0.717", "H 2.006 -2.586 0.151", "H -0.370 -3.017 -0.034", "H 0.911 -2.425 -2.002", "H 1.381 0.179 2.909", "H 0.044 2.127 2.390", "H -1.032 0.000 2.812", "H -1.741 2.407 -1.185", "H -2.851 0.278 -0.875", "H -1.443 0.642 -2.812"], "the reactants' complex": ["O 0.411 -0.372 -0.337", "Ge -1.354 -0.548 0.245", "Si -1.384 0.289 2.496", "Si -1.846 -2.889 0.044", "Si -2.535 0.841 -1.314", "O 2.604 1.999 -0.907", "O 1.381 2.096 -0.148", "F 1.589 1.673 -3.409", "O 2.448 1.305 2.338", "O 0.848 -0.557 -2.929", "O 2.129 -1.304 1.517", "H 1.045 -0.820 0.287", "H -0.548 -0.569 3.374", "H -2.783 0.286 2.997", "H -0.856 1.677 2.518", "H -3.247 -3.148 0.463", "H -1.667 -3.313 -1.368", "H -0.922 -3.667 0.909", "H -2.334 0.330 -2.694", "H -3.982 0.817 -0.984", "H -2.030 2.235 -1.228", "H 2.283 2.010 -1.840", "H 0.983 1.178 -0.238", "H 1.244 0.710 -3.236", "H 2.046 1.717 1.541", "H 1.884 1.581 3.076", "H 0.680 -0.568 -1.939", "H -0.007 -0.754 -3.346", "H 2.262 -0.413 1.925", "H 1.659 -1.822 2.188"], "saddle 1": ["O 1.191 -0.272 1.425", "Ge -0.439 -1.120 0.731", "Si -0.733 -2.881 2.349", "Si -2.008 0.670 0.964", "Si 0.241 -1.821 -1.453", "O -0.480 1.651 -3.111", "O 0.164 2.465 -2.110", "F -1.458 -0.299 -1.927", "O 1.859 1.669 -0.109", "O -1.812 4.195 -1.484", "O 3.101 -2.034 1.488", "H 1.965 -0.927 1.481", "H -0.723 -2.321 3.725", "H -2.043 -3.530 2.091", "H 0.348 -3.890 2.221", "H -2.146 1.015 2.406", "H -3.325 0.210 0.464", "H -1.558 1.875 0.233", "H 0.969 -0.827 -2.271", "H 1.346 -2.784 -1.070", "H -0.716 -2.703 -2.159", "H -0.871 0.863 -2.580", "H 2.695 1.483 -0.565", "H -2.190 3.961 -0.621", "H -0.547 3.111 -1.848", "H 1.205 1.850 -0.830", "H -1.507 5.111 -1.378", "H 1.488 0.505 0.823", "H 2.875 -2.682 0.799", "H 3.107 -2.543 2.315"], "intermediate 1": ["O -0.168 0.988 1.000", "Ge 0.755 -0.736 1.150", "Si -0.933 -2.029 2.270", "Si 2.483 -0.073 2.685", "Si 1.596 -1.561 -0.941", "O -0.704 1.619 -3.116", "O -0.949 2.604 -2.095", "F 0.284 -0.472 -1.863", "O 1.174 2.703 -0.369", "O -2.392 1.076 -0.355", "O -2.252 -1.282 -1.599", "H 0.401 1.678 0.503", "H -0.412 -3.409 2.442", "H -1.241 -1.451 3.603", "H -2.172 -2.068 1.455", "H 1.895 0.672 3.828", "H 3.478 0.793 2.001", "H 3.168 -1.288 3.195", "H 0.937 -2.705 -1.626", "H 2.629 -0.761 -1.649", "H 2.577 -2.417 -0.105", "H -0.241 0.884 -2.630", "H 1.954 2.276 -0.757", "H -3.223 1.282 0.100", "H -1.604 2.155 -1.495", "H 0.512 2.759 -1.102", "H -2.509 0.193 -0.804", "H -1.064 0.978 0.525", "H -2.679 -1.320 -2.468", "H -1.303 -1.087 -1.784"], "saddle 2": ["O -0.145 1.093 1.086", "Ge 0.715 -0.749 1.069", "Si -1.010 -1.886 2.339", "Si 2.363 -0.227 2.777", "Si 1.786 -1.382 -1.250", "O -0.797 1.394 -3.180", "O -0.898 2.430 -2.186", "F 0.273 -0.785 -1.853", "O 1.276 2.614 -0.500", "O -2.377 1.146 -0.323", "O -2.441 -1.316 -1.405", "H 0.438 1.715 0.539", "H -0.519 -3.251 2.677", "H -1.339 -1.187 3.613", "H -2.270 -2.032 1.564", "H 1.751 0.385 3.990", "H 3.385 0.726 2.261", "H 3.076 -1.464 3.200", "H 2.015 -2.003 -2.605", "H 2.757 -0.259 -1.170", "H 2.322 -2.530 -0.434", "H -0.297 0.683 -2.722", "H 2.031 2.097 -0.822", "H -3.215 1.448 0.060", "H -1.549 2.056 -1.531", "H 0.613 2.591 -1.231", "H -2.538 0.238 -0.699", "H -1.036 1.102 0.620", "H -2.883 -1.343 -2.268", "H -1.487 -1.302 -1.613"], "intermediate 2": ["O 0.876 -0.767 -0.966", "Ge 0.324 -0.990 1.057", "Si 2.175 -2.543 1.460", "Si -1.266 -2.771 0.510", "Si -3.070 0.922 1.746", "O 2.174 2.256 1.350", "O 0.734 2.327 1.366", "F -2.810 0.916 0.127", "O -1.233 0.364 -2.154", "O 2.423 1.396 -1.202", "O 0.456 2.532 -2.641", "H 1.556 -0.038 -1.045", "H 3.494 -1.841 1.467", "H 2.031 -3.162 2.813", "H 2.316 -3.669 0.488", "H -2.518 -2.252 -0.115", "H -1.686 -3.459 1.769", "H -0.756 -3.832 -0.409", "H -4.431 1.470 1.929", "H -2.978 -0.472 2.217", "H -2.043 1.790 2.350", "H 2.363 1.993 0.409", "H 0.470 1.371 1.449", "H -1.883 0.509 -1.442", "H 0.089 -0.419 -1.470", "H -1.713 -0.086 -2.867", "H 3.267 1.387 -1.678", "H 1.779 1.901 -1.772", "H 0.088 3.330 -2.233", "H -0.228 1.837 -2.510"], "saddle 3": ["O 0.865 -0.949 -1.106", "Ge 0.571 -1.137 0.939", "Si 2.274 -2.894 1.099", "Si -1.330 -2.650 0.640", "Si -2.832 1.224 1.818", "O 0.577 3.070 0.736", "O 0.484 1.463 0.922", "F -2.715 1.082 0.190", "O -1.090 0.582 -2.069", "O 2.819 0.737 -1.613", "O 0.892 2.634 -1.982", "H 1.674 -0.379 -1.298", "H 3.653 -2.338 0.959", "H 2.214 -3.522 2.453", "H 2.171 -4.002 0.102", "H -2.558 -1.935 0.186", "H -1.668 -3.269 1.956", "H -1.118 -3.769 -0.327", "H -4.277 1.330 2.107", "H -2.242 0.016 2.422", "H -2.112 2.455 2.198", "H -0.336 3.313 0.973", "H 0.887 1.387 1.807", "H -1.615 0.284 -2.828", "H 0.106 -0.437 -1.509", "H -1.728 0.738 -1.349", "H 3.299 0.569 -2.437", "H 2.207 1.495 -1.811", "H 0.768 2.903 -1.041", "H 0.162 1.999 -2.137"], "the products' complex": ["O -0.244 -1.228 0.769", "Ge -1.610 -0.102 0.350", "Si -2.086 1.383 2.179", "Si -3.244 -1.518 -0.707", "Si -0.895 1.053 -2.571", "O -0.870 1.005 -0.922", "O 1.186 -1.812 -1.481", "F 3.973 -0.844 1.165", "O 1.533 1.916 0.200", "O 3.094 -0.013 -0.881", "O 1.655 0.044 2.296", "H 2.539 -0.328 2.083", "H -3.176 2.299 1.762", "H -0.861 2.155 2.495", "H -2.513 0.587 3.355", "H -2.546 -2.513 -1.556", "H -4.010 -2.205 0.362", "H -4.153 -0.682 -1.527", "H -1.664 2.237 -3.028", "H 0.495 1.155 -3.075", "H -1.535 -0.174 -3.110", "H 0.665 1.698 -0.203", "H 1.502 -2.728 -1.448", "H 0.646 -1.689 -0.659", "H 2.546 0.765 -0.583", "H 1.521 1.434 1.055", "H 2.425 -0.692 -1.177", "H 3.606 -0.484 0.228", "H 1.600 0.086 3.263", "H 0.422 -0.804 1.366"], "intermediate 3": ["O -0.063 -1.109 2.278", "Ge 0.226 -0.205 -0.052", "Si 0.870 1.769 1.149", "Si 1.787 -2.010 -0.260", "Si -2.110 -0.717 -0.181", "O -0.529 -2.331 -2.888", "O -0.042 -1.282 -3.747", "F 0.427 0.524 -1.842", "O 2.261 -1.174 3.693", "O -0.891 2.874 -2.200", "O -2.811 3.042 -0.210", "H 0.773 -1.142 2.813", "H -0.331 2.383 1.772", "H 1.848 1.428 2.212", "H 1.482 2.741 0.209", "H 2.860 -1.858 0.756", "H 2.396 -2.006 -1.613", "H 1.085 -3.297 -0.030", "H -2.839 -0.034 0.916", "H -2.299 -2.183 -0.040", "H -2.650 -0.273 -1.489", "H -1.487 -2.319 -3.062", "H -0.226 3.572 -2.098", "H 2.474 -0.274 3.986", "H -0.387 2.035 -2.120", "H 2.958 -1.391 3.054", "H 0.135 -0.556 -3.098", "H -0.441 -1.999 2.346", "H -2.382 2.821 0.629", "H -2.094 2.970 -0.884"], "saddle 4": ["O -0.256 -0.475 2.260", "Ge 0.085 -0.556 0.266", "Si 1.384 1.436 0.042", "Si 1.430 -2.560 0.165", "Si -2.157 -0.832 -0.510", "O 0.812 -1.901 -2.722", "O 0.732 -0.766 -3.608", "F -0.404 0.847 -2.092", "O 1.907 -0.432 3.637", "O -1.892 2.903 -1.593", "O -2.283 2.872 1.159", "H 0.592 -0.474 2.839", "H 0.573 2.668 -0.043", "H 2.245 1.530 1.256", "H 2.270 1.279 -1.134", "H 1.670 -2.993 1.569", "H 2.740 -2.281 -0.470", "H 0.729 -3.652 -0.550", "H -2.846 -1.723 0.466", "H -2.112 -1.524 -1.818", "H -2.907 0.438 -0.593", "H -0.017 -2.381 -2.901", "H -1.381 3.687 -1.841", "H 2.464 0.279 3.277", "H -1.302 2.127 -1.815", "H 2.411 -1.247 3.478", "H 0.272 -0.073 -3.018", "H -0.841 -1.168 2.615", "H -1.795 2.105 1.493", "H -2.121 2.866 0.185"]}, "run_times": ["search by a learned potential (OrbMol-v2) plus a model of solvation, 3 runs (30 atoms): 355 to 659 s each on 32 vCPUs (AMD EPYC, Intel Xeon).", "convergence of saddles, with the descents to their ends, by B3LYP-D4 in C-PCM water, in PySCF, 26 runs (30 atoms): 82 to 2,113 s each on 16 vCPUs (AMD EPYC, Intel Xeon).", "relaxation of the lowest candidates by B3LYP-D4 in C-PCM water, in PySCF, 8 runs (30 atoms): 102 to 603 s each on 16 vCPUs (AMD EPYC, Intel Xeon).", "vibrations by B3LYP-D4 in C-PCM water, in PySCF, 11 runs (30 atoms): 566 to 1,321 s each on 32 vCPUs (AMD EPYC, Intel Xeon).", "def2-TZVPD single points in PySCF, in four functionals in SMD water, and in ωB97M-V also in C-PCM and a vacuum, 18 runs (30 atoms): 528 to 1,394 s each on 8 vCPUs (AMD EPYC, Intel Xeon).", "search by a learned potential (OrbMol-v2) plus a model of solvation, 5 runs (15 to 30 atoms): 30 to 914 s each on 16 vCPUs (AMD EPYC).", "relaxed scan of a bond by B3LYP-D4 in C-PCM water, in PySCF (30 atoms): 817 s on 16 vCPUs (AMD EPYC).", "relaxation of the lowest candidates by B3LYP-D4 in C-PCM water, in PySCF, 5 runs (3 to 15 atoms): 17 to 161 s each on 4 vCPUs (AMD EPYC).", "vibrations by B3LYP-D4 in C-PCM water, in PySCF, 2 runs (15 to 16 atoms): 193 to 218 s each on 16 vCPUs (AMD EPYC).", "vibrations by B3LYP-D4 in C-PCM water, in PySCF, 4 runs (3 to 15 atoms): 7 to 336 s each on 4 vCPUs (AMD EPYC).", "def2-TZVPD single points in PySCF, in four functionals in SMD water, and in ωB97M-V also in C-PCM and a vacuum, 6 runs (3 to 16 atoms): 18 to 251 s each on 4 vCPUs (AMD EPYC).", "search by a learned potential (OrbMol-v2) plus a model of solvation, 2 runs (3 to 4 atoms): 10 to 60 s each on 4 vCPUs (AMD EPYC).", "relaxation of the lowest candidates by B3LYP-D4 in C-PCM water, in PySCF (16 atoms): 183 s on 8 vCPUs (AMD EPYC)."]}